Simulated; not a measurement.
{"formula": "WAl4", "space_group": "Cm", "property": "relaxed structure and ground state", "method": {"name": "r²SCANh", "program": "dft", "in_general": "The crystal is relaxed with density functional theory in a plane-wave PAW code, using r²SCANh, a hybrid of r²SCAN with a tenth of exact exchange, with spin. DFT starts from a learned potential's guess (PET-MAD or PET-OMat) where that lies near the starting structure, and from the starting structure too where the guess goes far. A few collinear magnetic orders are tried wherever a moment survives, and the relaxation keeps the starting symmetry unless such an order lowers it. All this is at 0 K, for perfectly ordered crystals, without zero-point energy, spin–orbit coupling, a Hubbard U or long-range dispersion forces. Here r²SCAN relaxes each crystal first and searches its magnetic orders. r²SCANh then relaxes it again on a coarser k-mesh, and its energy is corrected to the usual mesh by the change that r²SCAN shows between the two. That leaves an error of about 2 meV per atom in an insulator, and up to 20 in a metal. Where both functionals give a crystal no moments and a gap of over 0.15 eV, and r²SCAN shows that the coarser mesh displaces its structure, that is corrected in the same way."}, "notes": ["r²SCANh began from r²SCAN's result, and ran on a coarser k-mesh. Its energy is corrected to the usual mesh by the change that r²SCAN shows between the two, which in a metal leaves it uncertain by 5 to 20 meV per atom."], "values": {"volume_Å3_per_atom": 15.79, "density_g_per_cm3": 6.14, "formation_energy_eV_per_atom": -0.177, "band_gap_eV": 0.0, "magnetic_order": "ferromagnetic", "net_spin_moment_μB_per_formula_unit": 0.15, "largest_atomic_spin_moment_μB": 0.09}, "structure": {"cell": {"a": 5.234, "b": 17.676, "c": 5.195, "beta": 99.68}, "sites": [["W", "2a", 0, 0, 0], ["W", "4b", 0.1581, 0.363, 0.6613], ["Al", "2a", 0.4863, 0, 0.8406], ["Al", "2a", 0.8424, 0, 0.4793], ["Al", "4b", 0.1727, 0.1177, 0.7754], ["Al", "4b", 0.2968, 0.2344, 0.4126], ["Al", "4b", 0.3128, 0.3758, 0.1841], ["Al", "4b", 0.3339, 0.077, 0.3021], ["Al", "4b", 0.4652, 0.2496, 0.9194]], "relaxed_in": "r²SCANh", "starting_structure": "a calculated one from the Materials Project", "before_relaxation": {"space_group": "Cm", "cell": {"a": 5.238, "b": 17.684, "c": 5.199, "beta": 99.7}, "sites": [["W", "2a", 0, 0, 0], ["W", "4b", 0.1607, 0.3634, 0.6632], ["Al", "2a", 0.486, 0, 0.8409], ["Al", "2a", 0.8436, 0, 0.4792], ["Al", "4b", 0.1753, 0.1183, 0.7773], ["Al", "4b", 0.2987, 0.2342, 0.4128], ["Al", "4b", 0.3148, 0.3754, 0.1868], ["Al", "4b", 0.3345, 0.077, 0.3039], ["Al", "4b", 0.4672, 0.2497, 0.9216]]}}, "notes_on_the_results": {"notes": ["Relaxed WAl₄: space group Cm, 15 atoms in the primitive cell, 15.79 Å³ per atom, 6.14 g/cm³", "Neighbours: W1 has 10 Al at 2.54 to 2.81 Å and 2 W at 3.33 Å. W2 has 11 Al at 2.53 to 2.83 Å and 1 W at 3.33 Å. Al1 and Al2 have 9 Al at 2.64 to 3.18 Å and 4 W at 2.68 to 2.83 Å. Al3 has 3 W (1 at 2.62, 1 at 2.68 and 1 at 2.73 Å) and 8 Al at 2.64 to 3.07 Å. Al4 has 9 Al at 2.65 to 3.26 Å and 2 W at 2.72 and 2.77 Å. Al5 has 3 W (1 at 2.65, 1 at 2.71 and 1 at 2.74 Å) and 10 Al at 2.67 to 3.32 Å. Al6 has 2 W at 2.53 and 2.54 Å and 10 Al at 2.72 to 3.18 Å [distorted icosahedron]. Al7 has 9 Al at 2.62 to 3.05 Å and 2 W at 2.69 and 2.77 Å.", "Formation energy: −0.177 eV per atom, from bcc W (space group Im-3m) and fcc Al (space group Fm-3m).", "Magnetism: ferromagnetic, with a net moment of 0.15 μB per formula unit (μ₀M = 0.023 T). The moments within atomic spheres, whose radii are about 0.4 of each atom's shortest bond and so grow with it, are W1 0.07, W2 0.09 μB. r²SCAN gives smaller moments or none. These came from a start with parallel high spins in r²SCANh. Opposed spins of that size weren't tried, so they may lie lower.", "r²SCAN had relaxed the crystal to 15.85 Å³ per atom.", "Band gap (r²SCANh): none, so it is a metal."]}, "run_times": {"this_calculation": ["r²SCAN single point, 8 runs (15 atoms): from 9 s (60 k-points) to 33 s (60 k-points, spin-polarised) on 4 vCPUs, summing to 2.9 min.", "r²SCAN single point, 11 runs: from 9 s (15 atoms, 162 k-points, spin-polarised, light settings) to 86 s (15 atoms, 400 k-points, spin-polarised) on 16 vCPUs, summing to 5.4 min.", "r²SCAN relaxation (15 atoms, 216 k-points, 6 steps): 12 s on 16 vCPUs (AMD EPYC).", "r²SCANh single point, 3 runs (15 atoms, 60 k-points): from 5.1 min (spin-polarised) to 8.8 min on 16 vCPUs, summing to 20 min.", "r²SCANh relaxation, 2 runs (15 atoms, 60 k-points): 13 min (4 steps) and 48 min (spin-polarised, 5 steps) on 16 vCPUs (Intel Xeon).", "Together these used 23 vCPU-hours."]}}